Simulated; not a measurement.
{"formula": "CuFeBr2Cl2", "space_group": "P1", "property": "band gap", "method": {"name": "HSE06, without phonons or spin–orbit coupling", "program": "dft", "known_error": "In our tests on 44 magnetic insulators of 3d metals, HSE06 missed the measured gap, mostly an edge of absorption, by 0.7 eV on average, and was usually too wide."}, "notes": ["Whether the gap is direct is judged in the zone of the magnetic cell, which is twice as large as the crystal's primitive cell and folds its bands.", "The remaining notes are on the crystal's structure and ground state.", "r²SCAN binds monovalent Cu in halides too weakly against divalent Cu and the metal, by 0.3 to 0.5 eV for each Cu atom in our tests against measurement. So it makes the real CuCl, CuBr and CuI unstable, and halides with less Cu too stable.", "r²SCAN+U+rVV10 can choose the wrong magnetic order, or give one to a crystal that really has none."], "values": {"band_gap_eV": 2.09, "gap_type": "indirect", "least_direct_gap_eV": 2.15, "sizes_of_the_largest_moments_within_atomic_spheres_μB": {"Fe": 3.88, "Br": 0.13, "Cl": 0.12}}, "structure": {"cell": {"a": 5.421, "b": 5.423, "c": 6.444, "alpha": 114.19, "beta": 114.29, "gamma": 90.13}, "sites": [["Cu", "1a", 0, 0, 0], ["Fe", "1a", 0.2383, 0.7645, 0.4999], ["Br", "1a", 0.3803, 0.3944, 0.2492], ["Br", "1a", 0.6171, 0.1455, 0.7493], ["Cl", "1a", 0.1272, 0.6439, 0.7477], ["Cl", "1a", 0.8809, 0.8807, 0.2518]], "relaxed_in": "r²SCAN+U+rVV10 (U = 2.5 eV on Fe)", "starting_structure": "a calculated one from the Open Quantum Materials Database"}, "ground_state": {"method": "r²SCAN+U+rVV10", "program": "dft", "energy_above_hull_meV_per_atom": 92, "band_gap_eV": 1.13, "magnetic_order": "antiferromagnetic"}, "run_times": {"this_property": ["HSE06 single point with band energies (12 atoms, 24 k-points, bands at 4 k-points, spin-polarised): 72 s on 16 vCPUs (Intel Xeon)."]}}